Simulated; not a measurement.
{"formula": "Pd2MoO6", "space_group": "P4_2/mnm", "property": "relaxed structure and formation energy", "method": {"name": "r²SCAN", "program": "dft", "known_error": "On oxides and halides in our tests, it missed measured formation enthalpies by 0.07 eV per atom and volumes by 1% on average. Its competing phases and elements may have used any of our builds. Put on one zero, their energies agreed within 0.13 meV per atom in nine of ten, but about one magnetic run in fifty ended in another state."}, "notes": ["A learned potential took the relaxation's first steps, and DFT finished it. No distortion of lower symmetry was looked for, except any that an order of spins or orbitals brings, so the crystal may be unstable against one.", "The hull is built from a list of measured and predicted phases of these elements, in the same method. Most of those were relaxed by a learned potential and then loosely by DFT, which in a few left the potential's cell as it was.", "In our tests the cohesive energies of 22 transition metals missed by 0.4 eV per atom on average, and a compound carries its elements' errors in proportion.", "A label such as O1 counts that element's sites, in the structure's order.", "The formation energy is relative to fcc Pd (ferromagnetic in r²SCAN, unlike the real metal; the moments lower that metal by about 10 meV per Pd atom), bcc Mo and O₂ molecules.", "Our list of phases has no other structure of this formula, so none was compared.", "r²SCAN can choose the wrong magnetic order, or give one to a crystal that really has none."], "caution": "Some of these results are doubtful; see the notes after them.", "structure": {"cell": {"a": 4.663, "c": 9.233}, "sites": [["Pd", "4e", 0, 0, 0.3331], ["Mo", "2a", 0, 0, 0], ["O", "4f", 0.297, 0.297, 0], ["O", "8j", 0.3114, 0.3114, 0.3407]], "relaxed_in": "r²SCAN", "before_relaxation": {"source": "a calculated one from the Alexandria database", "space_group": "P4_2/mnm", "cell": {"a": 4.653, "c": 9.595}, "sites": [["Pd", "4e", 0, 0, 0.3322], ["Mo", "2a", 0, 0, 0], ["O", "4f", 0.3012, 0.3012, 0], ["O", "8j", 0.3083, 0.3083, 0.3372]]}}, "values": {"formation_energy_eV_per_atom": -1.108, "energy_above_hull_meV_per_atom": 95, "cohesive_energy_eV_per_atom": 4.54, "band_gap_eV": 0.19, "gap_is_direct": false, "least_direct_gap_eV": 0.29, "density_g_per_cm3": 6.7, "volume_Å3_per_atom": 11.15, "magnetic_order": "antiferromagnetic", "kind_of_order_is_decided_in_this_method": true, "net_moment_μB_per_formula_unit": 0.0, "dimensions_of_bonding": 3, "is_polar": false, "nearest_neighbours_Å": {"Mo–O": 1.93, "Pd–O": 2.03}, "neighbours": {"Pd": "6 O (2 at 2.03, 2 at 2.04 and 2 at 2.05 Å) [PdO₆ octahedron, angles 76 to 101°]", "Mo": "6 O (4 at 1.93 and 2 at 1.96 Å) [MoO₆ octahedron, angles 80 to 100°]", "O1": "1 Mo at 1.96 Å and 2 Pd at 2.04 Å", "O2": "1 Mo at 1.93 Å and 2 Pd at 2.03 and 2.05 Å"}, "shortest_distances_of_other_pairs_Å": {"Pd–Mo": 3.08, "Pd–Pd": 3.08}, "lowest_mixture_of_other_formulas": [{"formula": "Pd2O3", "space_group": "Cmmm", "share_of_atoms": 0.556, "formation_energy_eV_per_atom": -0.51, "structure_is_from": "OQMD"}, {"formula": "MoO3", "space_group": "P2_1/c", "share_of_atoms": 0.444, "formation_energy_eV_per_atom": -2.069, "structure_is_from": "the Materials Project"}], "energy_above_that_mixture_meV_per_atom": 95}, "notes_on_the_results": {"notes": ["Through its 6 O, Pd shares edges with 1 Pd and 1 Mo, and corners with 4 Pd (Pd–O–Pd 126°) and 4 Mo. Through its 6 O, Mo shares edges with 2 Pd, and corners with 8 Pd.", "The MoO₃ in the mixture lies 28 meV per atom below a measured form, which is in space group Pnma (COD 9014987).", "The band gap is indirect, from a point near k = (0.33, 0, 0) to a point near k = (0.21, 0, 0.5). The least direct gap lies at a point near k = (0.23, 0, 0.5). Here k is in the reciprocal axes of the conventional cell.", "Without a U, the gap in r²SCAN of a compound with moments on an open d shell can be several times too narrow."]}, "run_times": {"relaxation_and_ground_state": ["The learned potential PET-MAD, first guess at the structure, which DFT may not use (18 atoms): 12 s on 4 vCPUs (Intel Xeon).", "r²SCAN single point, 12 runs (18 atoms): from 8 s (150 k-points, light settings) to 41 s (192 k-points, spin-polarised) on 4 vCPUs (Intel Xeon), summing to 4.3 min.", "r²SCAN single point (36 atoms, 75 k-points, spin-polarised, light settings): 18 s on 16 vCPUs (AMD EPYC).", "r²SCAN relaxation, 4 runs (18 atoms): from 9 s (192 k-points, 6 steps) to 20 s (192 k-points, spin-polarised, 7 steps) on 16 vCPUs, summing to 56 s.", "r²SCAN single point (18 atoms, 100 k-points, spin-polarised, light settings): 4.2 min on 4 vCPUs (Intel Xeon).", "r²SCAN single point with band energies, 3 runs (18 atoms, 192 k-points, spin-polarised): from 12 s (bands at 21 k-points) to 23 s (bands at 48 k-points) on 16 vCPUs (AMD EPYC), summing to 58 s.", "Together these used 70 vCPU-minutes."]}}